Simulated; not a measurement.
{"formula": "TbBi2O4Br", "space_group": "P4/mmm", "property": "point defect", "of": {"defect": "interstitial H"}, "method": {"name": "r²SCAN supercell at one k-point, searched from several starting structures in PBEsol, corrected for its size, and set against HSE06's band edges", "program": "VASP 6.6.1, with our DFT code for the band edges and the permittivity, and pydefect 0.10.1 for the correction", "known_error": "Hydrogen's levels were 0.07 eV from measured ones on average in eight semiconductors; formation energies were 0.5 eV off for Schottky and Frenkel pairs, nearly all in halides, and a like calculation of neutral oxygen vacancies was 0.8 eV off."}, "notes": ["Charges from +1 to −1 were calculated, in a supercell of 64 atoms whose images lie 11.0 Å apart. There, at one mean-value k-point, away from Γ, VASP relaxed nine defect structures with PBEsol, and then, with r²SCAN, the best at each charge that the defect held. A relaxation stops, often at its first step in the second functional, once it is predicted to gain under 4 meV more in the first or 8 meV in the second, and that gain is counted. One that runs out of steps may have up to 50 meV left. The size correction (after Kumagai and Oba) uses a static permittivity of 16 to 28 by axis.", "The competing phases have Tb only as trivalent, so a real phase with another valence could raise the defect's least cost.", "Only its likeliest places were calculated, so a lower one may have been missed. Only the nearest neighbours are listed, so longer bonds may be left out.", "The remaining notes are on the crystal's structure and ground state.", "Tb is calculated as trivalent, with its 4f electrons held in the core, so their moment and levels are left out. Its PAW file is pslibrary's, regenerated with an added f projector that was set by agreement with VASP.", "Tb's filled 4f level can really lie above the anions' bands, and narrow the gap greatly.", "The gap in r²SCAN is typically 20 to 30% too narrow, by our tests.", "With spin–orbit coupling a gap in r²SCAN is usually too narrow, so it needn't be nearer the real one than the gap without.", "The ground state's values with spin–orbit coupling are our DFT code's without it, plus the changes that VASP finds in r²SCAN, since our DFT code can't add it with our PAW files that hold 4f electrons in the core."], "caution": "The crystal's structure or ground state is in some doubt; see the notes after the results.", "values": {"host_band_gap_eV": 2.27, "stable_charges": [1, 0], "transition_levels": [{"charges": "+1/0", "above_valence_band_eV": 2.27, "below_conduction_band_eV": 0.01, "kind": "shallow donor"}], "formation_energy_with_fermi_level_at_valence_band_top_eV": {"+1": -0.87, "0": 1.39, "-1": 4.17}, "formation_energy_with_fermi_level_in_mid_gap_eV": 0.26, "growth_for_these_energies": {"favours_the_defect": "most", "chemical_potentials_from_elements_at_0_K_eV": {"H": -0.71}, "in_equilibrium_with": ["H₂ gas at 1000 K and 1 bar"]}}, "structure": {"cell": {"a": 3.886, "c": 9.265}, "sites": [["Tb", "1a", 0, 0, 0], ["Bi", "2h", 0.5, 0.5, 0.2683], ["O", "4i", 0, 0.5, 0.1497], ["Br", "1b", 0, 0, 0.5]], "relaxed_in": "r²SCAN", "starting_structure": "a measured one from the Crystallography Open Database"}, "ground_state": {"method": "r²SCAN", "program": "our DFT code", "energy_above_hull_meV_per_atom": 0, "magnetic_order_without_4f_moments": "none"}, "notes_on_the_results": {"notes": ["Aligned by the mean electrostatic potential, HSE06's valence-band top lies 0.41 eV below r²SCAN's, and its conduction-band bottom 0.13 eV above r²SCAN's, whose gap is 1.74 eV with the supercell's settings. These values leave out spin–orbit coupling, which narrows the ground state's gap by 0.18 eV. The 4f electrons of Tb are held in the core, so any band edge, level or trapping that they would bring is left out. Unless it is said below, a deep level stays put while those edges move, so its depth changes by that edge's shift.", "The level (+1/0) is shallow: no deeper state of its electron was found by a search that began in PBEsol, and a hydrogen-like model with a calculated band mass of 0.27 free-electron masses binds it by under 0.01 eV. No negative state was found to be stable in the gap (though the crossing (+1/−1) lies only 0.25 eV inside the conduction band).", "At a charge of +1, it has 1 O at 0.99 Å.", "At a charge of −1 it or the atoms near it can rearrange, but the best such structure that was found misses being stable by 0.50 eV where it comes nearest: it has 2 Bi at 1.95 to 2.71 Å, 4 O at 2.38 Å and 4 Tb at 2.75 Å.", "H₂ is taken as no richer than at 1000 K and 1 bar, and all else is at 0 K. Steam and hydrogen's other gaseous compounds are counted only as solids at 0 K, so in a crystal that hydrogen reduces easily the true formation energy is higher. With the Fermi level less than 0.87 eV above the valence-band top its energy is below zero, so it would form until it had pushed the Fermi level back.", "The remaining notes are on the crystal's structure and ground state.", "The ground state's band edges weren't searched for again with spin–orbit coupling, so its gap with that may be too wide."]}, "run_times": {"this_property": ["Our DFT code, r²SCAN single point, 2 runs (8 atoms): 11 s (72 k-points) and 13 s (256 k-points) on 4 vCPUs (Intel Xeon).", "Our DFT code, HSE06 single point with band energies (8 atoms, 72 k-points, bands at 2 k-points): 33 s on 16 vCPUs (Intel Xeon).", "Our DFT code, r²SCAN single point with band energies (8 atoms, 128 k-points, bands at 4 k-points): 14 s on 4 vCPUs (Intel Xeon).", "Our DFT code, r²SCAN DFPT Γ-point phonons, permittivity and Born charges with their ground state (8 atoms, 100 k-points, 400-point k-mesh for the field's response in a reduced basis, 1,176-point k-mesh for the sum of the electric susceptibility): 80 s on 16 vCPUs (AMD EPYC).", "pydefect, finite-size charge corrections, 9 runs: 1 to 2 s each on 4 vCPUs (AMD EPYC), summing to 14 s.", "Its runs, timed or not, include those on the perfect crystal, and any on an element, but not those behind its hull of competing phases."]}}